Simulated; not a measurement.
{"material": "amorphous C₇₈H₂₂ at 1.914 g/cm³", "family": "covalent amorphous films", "design": {"base": "C", "second": "H", "second_percent": 22, "third": null, "third_percent": 0, "fourth": null, "fourth_percent": 0, "packing": 64}, "nominal_atomic_percent": {"C": 78.0, "H": 22.0}, "method": "Learned potentials (NEPs) cooled 6 melts of about 118 atoms (starting temperature 4000 K) at 140 K/ps, at the design's density. Of several coolings of each, the amorphous one of lowest energy was annealed by the learned potential PET-MAD. The amorphous ones were 5 from NEP89. r²SCAN+rVV10 then relaxed each glass's atoms at 0 K. Springs hindered gas molecules from forming while it was hot, and where there is Si they also hinder any O from bonding to C or H. The density is an input. So fast a quench leaves far more dangling bonds than a real film has, and the composition may really crystallise or unmix. VASP then calculated the cells in r²SCAN+rVV10 at one k-point, without spin. A cell counts as relaxed if no force is over 0.15 eV/Å. A learned potential proposes how the ions follow a strain or a field, and directions in which it slides are pinned. That can leave one cell's modulus a fifth too high. The moduli are Voigt's averages, an upper bound. Neighbours are counted within 0.4 Å of the sum of their covalent radii but not across four-membered rings, and their means are over the atoms other than hydrogen. The mean bond length averages each kind of bond's median, and leaves out bonds to hydrogen. The formation energy is from the elements' crystals and molecules, whose runs had their own cutoff and k-meshes, with no correction. The electrons' responses are plain r²SCAN's. The spectrum is of independent electrons on a finer mesh, with the empty bands raised by HSE06's shift. The index is at 633 nm, from ε∞ in a finite field, with that spectrum's dispersion. A defect's absorption can pull a cell's index below √ε∞.", "check_against_measurements": {"summary": "Against measurements on deposited films, at their measured densities, this method's mean error, and its root-mean-square error in a change, were: Young's modulus 15% high and 31% (9 cases, and 4 with no value); index 31% high and 76% (10 cases, and 7 with no value); dielectric constant κ 4% low and 23% (13 cases, and 1 with no value). Over amorphous materials of all sorts, they were 1% high and 2% for 50 bond lengths, and 1% high and 13% for 53 coordination numbers. The index did no better than predicting no change. No formation energy or thermal conductivity was compared.", "properties": {"Young's modulus": {"bar": "missed, with an error in a change of 31%, against a bar of 22% and 143% for predicting no change", "least_change_taken_as_resolved": "37%"}, "dielectric constant κ": {"bar": "missed, with an error in a change of 23%, against a bar of 15% and 40% for predicting no change", "least_change_taken_as_resolved": "27%"}, "mean bond length": {"bar": "missed, with an error in a change of 2.7% among films, against a bar of 2% and 22% for predicting no change", "least_change_taken_as_resolved": "4%"}, "mean coordination number": {"bar": "missed, with an error in a change of 13% (15% among films), against a bar of 10% and 69% for predicting no change", "least_change_taken_as_resolved": "17%"}}, "failed": {"refractive index": "an error in a change of 76%, against a bar of 3.5% and 18% for predicting no change"}}, "caution": "Some of these results are doubtful; see the notes after them.", "density_g_per_cm3": {"mean": 1.914, "standard_error": 0.0, "cells": 5}, "youngs_modulus_gpa": {"mean": 177.931, "standard_error": 8.92, "cells": 5}, "mean_coordination": {"mean": 3.115, "standard_error": 0.019, "cells": 5}, "mean_bond_length_angstrom": {"mean": 1.44, "standard_error": 0.005, "cells": 5}, "formation_energy_ev_per_atom": {"mean": 0.353, "standard_error": 0.008, "cells": 5}, "pressure_gpa": {"mean": -0.087, "standard_error": 1.591, "cells": 5}, "reuss_lower_bound_on_youngs_modulus_gpa": 135.893, "neighbours": {"C": {"C": {"number": 2.833, "median_distance_angstrom": 1.44}, "H": {"number": 0.282, "median_distance_angstrom": 1.086}}, "H": {"C": {"number": 1.0, "median_distance_angstrom": 1.086}}}, "notes_on_the_results": {"remarks": ["1 of the 6 melts ended with crystallites or stacked layers, and is left out.", "Cell 1 gave no response to a field. Its gap in r²SCAN is under 0.25 eV, which is too narrow for a finite field.", "Cell 2 gave no response to a field. Its gap in r²SCAN is under 0.25 eV, which is too narrow for a finite field.", "Cell 4 gave no response to a field. Its gap in r²SCAN is under 0.25 eV, which is too narrow for a finite field.", "The cells together hold free molecules, which a real film might lose: 1 C2H4.", "HSE06's highest filled and lowest empty levels at Γ, which may be a defect's, lie 0.27, 0.61, 0.45 eV apart in the cells. It puts the six levels on each side of the gap 0.48 eV further apart, on average, than r²SCAN does."]}, "run_times": ["melt and quenches on learned NEPs in LAMMPS, and an anneal on PET-MAD-S 1.6, 6 runs (118 to 119 atoms): 3,432 to 3,955 s each on 4 vCPUs (Intel Xeon).", "r²SCAN+rVV10 relaxation in VASP, 5 runs (118 to 119 atoms): 283 to 479 s each on 16 vCPUs (AMD EPYC, Intel Xeon).", "a step, with no result, 3 runs: 43 to 62 s each on 16 vCPUs (AMD EPYC, Intel Xeon).", "r²SCAN+rVV10 elastic constants in VASP, 5 runs (118 to 119 atoms): 611 to 867 s each on 16 vCPUs (AMD EPYC, Intel Xeon).", "HSE06 levels in VASP, 3 runs (118 atoms): 83 to 156 s each on 16 vCPUs (AMD EPYC, Intel Xeon).", "r²SCAN optical spectrum in VASP, 3 runs (118 atoms): 323 to 440 s each on 16 vCPUs (AMD EPYC, Intel Xeon)."]}